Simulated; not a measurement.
{"film": "amorphous In–Zn oxide (In:Zn = 1:2)", "defect": "one added H", "method": "Plane-wave PAW DFT in VASP 6.6.1, with the potentials In_d, Ga_d_GW, Zn, O and H, at 450 eV, in a periodic amorphous cell of about 72 metal atoms, made self-consistent at the one k-point (¼, ¼, ¼). Each run begins with a rough one in PBEsol, which in a charged cell gives a BRMIX warning, as it starts from neutral atoms. Every run is a single point at a structure that r²SCAN relaxed in our DFT code, in a cell that a learned potential had quenched. A defect's structure is a minimum from a search about one site. It needn't be the lowest there, nor its charge the stable one. The cell has one defect for about 100 O, and a uniform background cancels any charge. Its O are matched to the perfect film's by the least movement, which also names any vacant site, and a distance from the defect is from the nearest of that site and its H. r²SCAN and LAK are meta-GGAs, and HSE06 is a screened hybrid. A quadrupole coupling, as NMR sees it, is C_Q = eQV_zz/h, where V_zz is the largest principal value in size of the electric field gradient at the nucleus, with the atoms at rest and no spin. η is that tensor's asymmetry, from 0 to 1, and near 1 the sign of C_Q means little. Q is 2.85783 for ²H, −25.58 for ¹⁷O, 772 for ¹¹⁵In, 107 for ⁷¹Ga and 122 for ⁶⁷Zn, in mb (Pyykkö, Mol. Phys. 116, 1328, 2018), the last good to 8%. The cores are frozen, so their polarisation is left out. The atoms described are any H, any hydroxyl's O, the nearest metal to any H on metal and, where electrons are trapped, the nearby metal or pair of metals whose spheres gain most s electrons in r²SCAN. Beside an H, those must also match the metals that hold the electrons in our DFT code. If that leaves no O or no metal, the most changed one is added, which is that within 4 Å whose 1s level the defect moves most, up or down. In, Ga and Zn count as bonded to O within 2.65, 2.35 and 2.5 Å, and to H within 2.45, 2.2 and 2.25, and H to O within 1.3.", "film's_making": "The film is modelled by 7 cubic, periodic and stoichiometric cells of 156 atoms, with no surface and no hydrogen of their own. A learned potential cooled each from a melt, at 10 K/ps from 1,900 to 700 K, at no pressure. 1 more of this film's cells was dropped for beginning to crystallise. r²SCAN relaxed the cells to zero pressure, though a cube keeps a shear stress of about 1 GPa, and aged them: it put a vacancy (neutral, and +2) or a proton at each O, or a hydride beside each metal atom, relaxed, undid that and relaxed again, and kept any form that was over 0.04 eV lower with no O–O or metal–metal bond. A wider search can still find lower ones. A sputtered or ALD film isn't made so, and its structure may differ.", "known_errors": "Against PySCF's r²SCAN with all electrons in 11 small molecules, the gradients at In, Ga and Zn were on average 10 to 12% too small with the usual potentials, and 2 to 4% with semicore ones, which free the next s and p shells. With either they were about 4% too small at O, and 3% too large at H. In four cells of amorphous InGaZnO₄, semicore potentials raised In's by 10%, Ga's by 9% and Zn's by 4%. No value here is corrected for that. In five defects' cells with the usual potentials, a cutoff of 600 eV or four k-points moved an element's in r²SCAN by under 1% on average. No larger cell was tried, and no second code has repeated a film.", "lab_check": "Against seven measured couplings of Zn, Ga and O in crystalline oxides and hydroxides, r²SCAN's median miss was 20%, which misses our bar of 15%, LAK's 20% and HSE06's 18%. r²SCAN's were 20 to 26% too small at three Ga, 43% at the one Zn, and up to 17% too large at three O. With semicore potentials, which we tried afterwards, its median miss was 18%. We found none at In or H, or in a film.", "series": "Quadrupole couplings: added H atoms in amorphous In–Zn oxide (In:Zn = 1:2)", "cell": {"name": "cell 2, site 115", "atoms_with_no_defect": "In24 Zn48 O84", "side_Å": 12.53, "film's_density_g/cm³": 6.17}, "charge": "+1", "hydrogen_is": "a hydroxyl", "atoms_within_4_Å_of_the_defect_or_described_below,_by_their_numbers_in_this_cell,_xyz_in_Å": "H 156: 0.00 0.00 0.00; O 148: 0.14 0.85 0.55; O 125: -0.02 -1.25 -0.88; Zn 32: 1.31 -1.86 0.44; Zn 62: -1.87 -1.37 -0.39; In 4: 1.80 1.42 -0.72; Zn 67: -1.55 1.88 0.25; O 81: 2.69 -0.39 0.16; O 112: -2.71 0.33 0.00; In 17: -0.18 0.44 2.73; O 115: 0.63 -1.53 2.31; Zn 41: 0.54 -1.27 -2.70; O 85: 2.03 0.09 -2.41; O 155: 0.54 2.50 -2.07; O 114: -1.89 1.74 2.29; Zn 59: -0.48 1.27 -3.18; O 147: -1.60 -3.05 0.76; O 124: 1.95 1.07 3.11; O 152: 2.25 3.08 0.48; O 153: -1.00 -0.59 -3.78; O 88: -1.28 3.76 0.10", "nuclei": [{"nucleus": "²H of atom 156", "is": "a hydroxyl's H", "neighbours_(and_how_many_O_each_metal_has)": "nearest O at 1.020 and 1.53 Å; its O has Zn at 2.00 Å (4 O), In at 2.17 Å (6 O), In at 2.24 Å (6 O)", "C_Q_MHz": {"r²SCAN": 0.148, "LAK": 0.142, "HSE06": 0.147}, "η": {"r²SCAN": 0.05, "LAK": 0.06, "HSE06": 0.05}}, {"nucleus": "¹⁷O of atom 148", "is": "a hydroxyl's O", "neighbours_(and_how_many_O_each_metal_has)": "Zn at 2.00 Å (4 O), In at 2.17 Å (6 O), In at 2.24 Å (6 O); H at 1.020 Å", "from_the_defect_Å": 1.02, "in_the_perfect_film": "Zn at 1.94 Å (4 O), In at 2.06 Å (5 O), In at 2.10 Å (6 O)", "moved_from_there_Å": 0.23, "in_the_perfect_film_in_r²SCAN": {"C_Q_MHz": -3.78, "η": 0.74}, "C_Q_MHz": {"r²SCAN": -3.23, "LAK": -3.61, "HSE06": -3.19}, "η": {"r²SCAN": 0.85, "LAK": 0.73, "HSE06": 0.92}}, {"nucleus": "¹¹⁵In of atom 17", "is": "the most changed metal within 4 Å", "neighbours": "O at 2.14, 2.17, 2.19, 2.24, 2.25 and 2.36 Å; nearest metal In at 3.13 Å", "from_the_defect_Å": 2.77, "in_the_perfect_film": "O at 2.10, 2.14, 2.19, 2.25, 2.27 and 2.40 Å; nearest metal Zn at 3.09 Å", "moved_from_there_Å": 0.02, "in_the_perfect_film_in_r²SCAN": {"C_Q_MHz": -221, "η": 0.86}, "C_Q_MHz": {"r²SCAN": 159, "LAK": 156, "HSE06": 166}, "η": {"r²SCAN": 0.93, "LAK": 0.94, "HSE06": 0.94}}], "other_atoms_within_4_Å": {"columns": "the atom (and its neighbours), its distance from the defect in Å, C_Q in MHz in the perfect film in r²SCAN, the same here in r²SCAN, LAK and HSE06, and η here in r²SCAN", "rows": ["O 125 (Zn3) 1.53 4.59 3.42 3.22 3.53 0.42", "Zn 32 (4 O) 2.32 -12.8 10.2 10.4 10.7 0.99", "Zn 62 (4 O) 2.35 -27.3 23.6 24.0 23.9 0.32", "In 4 (6 O, was 5 O) 2.41 135 173 175 182 0.45", "Zn 67 (4 O) 2.45 25.0 -26.9 -27.2 -28.5 0.51", "O 81 (In3Zn) 2.72 -2.13 -2.35 -2.21 -2.55 0.61", "O 112 (InZn3) 2.73 2.21 2.23 2.11 2.33 0.86", "O 115 (In3Zn) 2.84 2.19 2.49 2.38 2.56 0.69", "Zn 41 (4 O) 3.03 -28.9 22.8 23.4 23.4 0.90", "O 85 (In3Zn) 3.15 2.23 -2.23 -2.12 -2.40 0.76", "O 155 (InZn3) 3.29 2.89 3.29 3.12 3.40 0.32", "O 114 (In3Zn2) 3.44 -1.95 2.18 2.15 2.29 0.64", "Zn 59 (4 O) 3.46 33.4 33.3 34.0 33.6 0.25", "O 147 (In2Zn2) 3.53 2.85 3.10 2.92 3.29 0.22", "O 124 (In3Zn) 3.82 -1.69 1.75 1.61 1.88 0.86", "O 152 (In2Zn2) 3.84 -1.31 1.29 1.19 1.38 0.58", "O 153 (InZn3) 3.96 -2.28 -2.46 -2.35 -2.54 0.50", "O 88 (In2Zn2) 3.97 3.36 3.51 3.23 3.69 0.18"]}, "run_times": ["r²SCAN ground state, with core levels and field gradients, in VASP, 2 runs (156 to 157 atoms): 508 to 736 s each on 16 vCPUs (AMD EPYC).", "LAK ground state, with core levels and field gradients, in VASP (157 atoms): 461 s on 16 vCPUs (AMD EPYC).", "HSE06 ground state, with core levels and field gradients, in VASP (157 atoms): 2,307 s on 16 vCPUs (Intel Xeon)."]}